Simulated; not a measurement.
{"film": "amorphous In–Ga–Zn oxide (In:Ga:Zn = 2:1:1)", "defect": "an oxygen vacancy", "method": "Plane-wave PAW DFT in VASP 6.6.1, with the potentials In_d, Ga_d_GW, Zn, O and H, at 450 eV, in a periodic amorphous cell of about 72 metal atoms, made self-consistent at the one k-point (¼, ¼, ¼). Each run begins with a rough one in PBEsol, which in a charged cell gives a BRMIX warning, as it starts from neutral atoms. Every run is a single point at a structure that r²SCAN relaxed in our DFT code, in a cell that a learned potential had quenched. A defect's structure is a minimum from a search about one site. It needn't be the lowest there, nor its charge the stable one. The cell has one defect for about 100 O, and a uniform background cancels any charge. Its O are matched to the perfect film's by the least movement, which also names any vacant site, and a distance from the defect is from the nearest of that site and its H. The O K edge is the absorption of X-rays by one O's 1s electron, in the dipole approximation, as the mean of three polarisations. The cell is made self-consistent, without spin, with a whole 1s electron or half of one taken from that O and from the cell, in the meta-GGA r²SCAN or LAK. With that density held, the empty levels are found at four special k-points. A line's energy is its level, plus the cost in total energy of the whole hole in the same functional, plus one constant for each method, which puts crystalline ZnO's highest peak at 537.6 eV, the median of seven published spectra, which span 1.1 eV. Lines are Gaussians, 1 eV wide at half height, and there are no vibrations or excitations of a second electron. Everything is for 528 to 548 eV. The edge is where the cross-section first reaches 0.25 Mb, the mean energy is weighted by it, and a peak is a maximum that stands out by 3% of the highest. An initial-state shift is the depth of r²SCAN's 1s level with no hole, less the mean in the perfect cell. For that, the levels of the half of the atoms that lie furthest from the defect are aligned with the perfect cell's. The O is the hydroxyl's, or at a vacancy the one within 4 Å whose level the vacancy changes most, up or down. It's compared with the O at the same site of the perfect film. A film's spectrum would be the mean over all its O. The initial-state shifts aren't corrected for the charged defect's periodic images or background. In, Ga and Zn count as bonded to O within 2.65, 2.35 and 2.5 Å, and to H within 2.45, 2.2 and 2.25, and H to O within 1.3.", "film's_making": "The film is modelled by 8 cubic, periodic and stoichiometric cells of 171 atoms, with no surface and no hydrogen of their own. A learned potential cooled each from a melt, at 10 K/ps from 1,900 to 700 K, at no pressure. r²SCAN relaxed the cells to zero pressure, though a cube keeps a shear stress of about 1 GPa, and aged them: it put a vacancy (neutral, and +2) or a proton at each O, or a hydride beside each metal atom, relaxed, undid that and relaxed again, and kept any form that was over 0.04 eV lower with no O–O or metal–metal bond. A wider search can still find lower ones. A sputtered or ALD film isn't made so, and its structure may differ.", "known_errors": "At three sites in r²SCAN with a whole hole, a 3×3×3 mesh in place of the four k-points changed the cross-section by 1% on average, and moved the edge and peaks by at most 0.1 eV, though a faint peak can come or go. No larger cell was tried, and no second code has repeated a spectrum.", "lab_check": "Six measured peaks of crystalline β-Ga₂O₃, In₂O₃ and Mg(OH)₂ were compared with our nearest ones. On the scale that we had fixed beforehand, from the highest peaks of ZnO and MgO, r²SCAN's with a whole hole were 1.0 eV off on average, or 30% of the peaks' spacing, which misses our bar of 15%. That matched different peaks of MgO, so after seeing the spectra we set the scale here on ZnO alone. On it the miss is 0.5 eV (15%) with a whole hole in either functional, which is no fresh test. Half a hole does as well on the oxides, but gives no separate first peak in the hydroxide. The heights weren't checked, and we found no measured spectrum of a film like these or of a defect.", "series": "O K edges: oxygen vacancies in amorphous In–Ga–Zn oxide (In:Ga:Zn = 2:1:1)", "cell": {"name": "cell 6, site 108", "atoms_with_no_defect": "In36 Ga18 Zn18 O99", "side_Å": 13.0, "film's_density_g/cm³": 6.1}, "charge": "+2", "metals_about_the_vacant_site_in_the_perfect_film": "InGaZn2", "atoms_within_4_Å_of_the_defect_or_described_below,_by_their_numbers_in_this_cell,_xyz_in_Å": "the vacant site: 0.00 0.00 0.00; O 138: -0.13 1.27 -1.25; Zn 57: -0.88 1.44 0.76; O 81: 0.42 -1.65 -0.82; Ga 41: -1.02 -0.61 -1.56; In 15: 0.85 -1.39 1.21; O 126: 0.10 0.56 2.09; Zn 54: 1.75 1.78 -0.96; O 162: -2.21 -1.67 -0.37; O 115: 2.26 2.04 0.95; O 95: -2.87 1.35 0.90; O 98: 2.83 -0.91 1.43; O 104: -2.71 0.32 -1.95; O 103: -0.32 -0.64 -3.34; O 167: -0.84 3.34 0.52; O 97: 0.12 -1.76 3.12; Zn 62: 1.73 1.64 2.78; Ga 50: -0.87 -0.26 3.58; In 21: -3.82 -0.28 -0.16; Zn 56: 3.71 0.73 0.71; In 19: -0.58 3.51 -1.57; O 134: 3.53 1.02 -1.29; O 141: 0.88 -3.65 1.21", "about_this_form": ["The film doesn't go back once this defect is undone, so its changes include a lasting rearrangement."], "O": "atom 126", "is": "the most changed O within 4 Å", "neighbours_(and_how_many_O_each_metal_has)": "Zn at 1.87 Å (4 O), Ga at 1.95 Å (5 O), Zn at 2.07 Å (4 O), In at 2.28 Å (5 O)", "from_the_defect_Å": 2.17, "in_the_perfect_film": "Ga at 1.84 Å (5 O), Zn at 1.87 Å (4 O), Zn at 1.89 Å (4 O)", "moved_from_there_Å": 0.85, "initial-state_shift_in_r²SCAN_eV": 0.37, "of_which_the_change_from_the_perfect_film_eV": 1.27, "absorption_in_the_perfect_film": {"cross-section_in_Mb_at_every_0.5_eV_from_528_eV": {"r²SCAN, whole hole": "0.00 0.00 0.00 0.00 0.01 0.02 0.06 0.11 0.16 0.22 0.30 0.46 0.75 1.10 1.21 1.03 0.85 0.78 0.83 0.87 0.78 0.72 0.70 0.60 0.51 0.45 0.45 0.49 0.53 0.52 0.45 0.39 0.35 0.34 0.35 0.37 0.38 0.39 0.40 0.42 0.43", "r²SCAN, half a hole": "0.00 0.00 0.00 0.01 0.03 0.06 0.10 0.13 0.16 0.19 0.24 0.36 0.59 0.89 1.07 1.04 0.93 0.91 0.99 1.01 0.95 0.96 0.93 0.81 0.67 0.61 0.61 0.64 0.66 0.63 0.53 0.45 0.42 0.42 0.43 0.44 0.45 0.46 0.50 0.51 0.48", "LAK, whole hole": "0.00 0.00 0.00 0.00 0.01 0.03 0.07 0.11 0.16 0.22 0.31 0.48 0.79 1.13 1.20 1.00 0.82 0.74 0.79 0.82 0.73 0.69 0.66 0.57 0.48 0.42 0.44 0.48 0.52 0.51 0.43 0.37 0.34 0.33 0.35 0.36 0.37 0.38 0.39 0.42 0.42"}, "peaks_in_eV_(and_Mb)": {"r²SCAN, whole hole": "534.9 (1.22), 537.4 (0.87), 542.2 (0.53)", "r²SCAN, half a hole": "535.1 (1.08), 537.3 (1.02), 542.0 (0.66), 547.4 (0.51)", "LAK, whole hole": "534.8 (1.21), 537.4 (0.83), 542.1 (0.53)"}, "edge_eV": {"r²SCAN, whole hole": 532.73, "r²SCAN, half a hole": 533.05, "LAK, whole hole": 532.71}, "mean_energy_eV": {"r²SCAN, whole hole": 538.94, "r²SCAN, half a hole": 539.33, "LAK, whole hole": 538.9}}, "absorption_with_the_defect": {"cross-section_in_Mb_at_every_0.5_eV_from_528_eV": {"r²SCAN, whole hole": "0.00 0.00 0.00 0.00 0.00 0.02 0.06 0.17 0.29 0.37 0.49 0.73 1.01 1.18 1.18 0.94 0.76 0.74 0.73 0.69 0.62 0.56 0.52 0.52 0.53 0.51 0.48 0.48 0.47 0.49 0.45 0.36 0.36 0.40 0.44 0.43 0.41 0.42 0.40 0.37 0.37", "r²SCAN, half a hole": "0.00 0.00 0.00 0.00 0.01 0.04 0.11 0.21 0.29 0.35 0.44 0.66 1.01 1.19 1.15 1.02 0.94 0.91 0.91 0.87 0.79 0.72 0.71 0.72 0.67 0.62 0.60 0.55 0.58 0.60 0.49 0.43 0.46 0.51 0.51 0.49 0.50 0.48 0.44 0.43 0.42", "LAK, whole hole": "0.00 0.00 0.00 0.00 0.00 0.02 0.08 0.19 0.30 0.38 0.54 0.79 1.01 1.13 1.13 0.88 0.72 0.71 0.69 0.64 0.58 0.53 0.50 0.49 0.51 0.50 0.47 0.47 0.45 0.47 0.44 0.37 0.36 0.40 0.44 0.42 0.40 0.41 0.39 0.36 0.35"}, "peaks_in_eV_(and_Mb)": {"r²SCAN, whole hole": "534.7 (1.21), 545.1 (0.44)", "r²SCAN, half a hole": "534.6 (1.19), 542.3 (0.61), 544.7 (0.52)", "LAK, whole hole": "534.7 (1.16), 545.1 (0.45)"}, "edge_eV": {"r²SCAN, whole hole": 531.84, "r²SCAN, half a hole": 531.71, "LAK, whole hole": 531.75}, "mean_energy_eV": {"r²SCAN, whole hole": 538.72, "r²SCAN, half a hole": 538.93, "LAK, whole hole": 538.66}}, "change_from_the_perfect_film_eV": {"edge": {"r²SCAN, whole hole": -0.9, "r²SCAN, half a hole": -1.34, "LAK, whole hole": -0.96}, "mean energy": {"r²SCAN, whole hole": -0.22, "r²SCAN, half a hole": -0.39, "LAK, whole hole": -0.23}}, "run_times": ["r²SCAN ground state, with core levels and field gradients, in VASP, 2 runs (170 to 171 atoms): 552 to 719 s each on 16 vCPUs (AMD EPYC).", "r²SCAN single point with a core hole, and its absorption at that density, in VASP, 2 runs (170 to 171 atoms): 2,583 to 2,608 s each on 16 vCPUs (AMD EPYC).", "r²SCAN single point with half a core hole, and its absorption at that density, in VASP, 2 runs (170 to 171 atoms): 3,081 to 3,185 s each on 16 vCPUs (AMD EPYC).", "LAK single point with a core hole, and its absorption at that density, in VASP, 2 runs (170 to 171 atoms): 2,472 to 3,140 s each on 16 vCPUs (AMD EPYC).", "LAK ground state, with core levels and field gradients, in VASP, 2 runs (170 to 171 atoms): 664 to 1,058 s each on 16 vCPUs (AMD EPYC)."]}